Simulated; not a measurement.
{"formula": "C8H12FNO4S", "space_group": "P-1", "property": "electric field gradients and quadrupole couplings", "method": {"name": "r²SCAN+rVV10", "program": "dft", "known_error": "In our tests on 74 crystals, 83 quadrupole couplings of various elements lay typically 10% from the measured ones, and within 25% four times in five, though small ones can be far off."}, "notes": ["The gradients are for atoms at rest. Vzz is the tensor's principal value of largest size. A coupling is the size of eQVzz/h, for the isotope's tabulated quadrupole moment Q (Stone, IAEA, INDC(NDS)-0833, 2021). A site's number counts its element's sites in the structure's order.", "Our tests had no ²H, and no ¹⁴N in a molecule. Where water or a CH₃, NH₃ or NH₄ group turns, a measured coupling is an average, and can be far smaller.", "The remaining notes are on the crystal's structure and ground state.", "In a crystal of molecules, the gap in r²SCAN+rVV10 was typically 35 to 45% narrower than by G₀W₀ in our tests."], "caution": "Some of these results are doubtful; see the notes after them.", "values": {"sites": {"C1": {"Vzz_1e21_V_per_m2": 3.35, "asymmetry": 0.14}, "C2": {"Vzz_1e21_V_per_m2": 3.22, "asymmetry": 0.55}, "C3": {"Vzz_1e21_V_per_m2": 2.23, "asymmetry": 0.83}, "C4": {"Vzz_1e21_V_per_m2": 3.52, "asymmetry": 0.47}, "C5": {"Vzz_1e21_V_per_m2": 2.77, "asymmetry": 0.63}, "C6": {"Vzz_1e21_V_per_m2": 1.63, "asymmetry": 0.67}, "C7": {"Vzz_1e21_V_per_m2": 1.57, "asymmetry": 0.67}, "C8": {"Vzz_1e21_V_per_m2": 2.56, "asymmetry": 0.52}, "H1": {"Vzz_1e21_V_per_m2": 2.86, "asymmetry": 0.07, "isotope": "2H", "quadrupole_coupling_size_MHz": 0.198, "highest_NQR_line_MHz": 0.152}, "H2": {"Vzz_1e21_V_per_m2": 2.75, "asymmetry": 0.08, "isotope": "2H", "quadrupole_coupling_size_MHz": 0.19, "highest_NQR_line_MHz": 0.146}, "H3": {"Vzz_1e21_V_per_m2": 2.74, "asymmetry": 0.08, "isotope": "2H", "quadrupole_coupling_size_MHz": 0.19, "highest_NQR_line_MHz": 0.146}, "H4": {"Vzz_1e21_V_per_m2": 2.84, "asymmetry": 0.07, "isotope": "2H", "quadrupole_coupling_size_MHz": 0.196, "highest_NQR_line_MHz": 0.151}, "H5": {"Vzz_1e21_V_per_m2": 2.73, "asymmetry": 0.01, "isotope": "2H", "quadrupole_coupling_size_MHz": 0.189, "highest_NQR_line_MHz": 0.142}, "H6": {"Vzz_1e21_V_per_m2": 2.87, "asymmetry": 0.05, "isotope": "2H", "quadrupole_coupling_size_MHz": 0.198, "highest_NQR_line_MHz": 0.151}, "H7": {"Vzz_1e21_V_per_m2": 2.76, "asymmetry": 0.03, "isotope": "2H", "quadrupole_coupling_size_MHz": 0.191, "highest_NQR_line_MHz": 0.145}, "H8": {"Vzz_1e21_V_per_m2": 2.64, "asymmetry": 0.1, "isotope": "2H", "quadrupole_coupling_size_MHz": 0.183, "highest_NQR_line_MHz": 0.141}, "H9": {"Vzz_1e21_V_per_m2": 3.57, "asymmetry": 0.13, "isotope": "2H", "quadrupole_coupling_size_MHz": 0.247, "highest_NQR_line_MHz": 0.193}, "H10": {"Vzz_1e21_V_per_m2": 2.39, "asymmetry": 0.05, "isotope": "2H", "quadrupole_coupling_size_MHz": 0.165, "highest_NQR_line_MHz": 0.126}, "H11": {"Vzz_1e21_V_per_m2": 3.7, "asymmetry": 0.14, "isotope": "2H", "quadrupole_coupling_size_MHz": 0.256, "highest_NQR_line_MHz": 0.201}, "H12": {"Vzz_1e21_V_per_m2": 2.62, "asymmetry": 0.02, "isotope": "2H", "quadrupole_coupling_size_MHz": 0.181, "highest_NQR_line_MHz": 0.136}, "O1": {"Vzz_1e21_V_per_m2": 11.2, "asymmetry": 0.26, "isotope": "17O", "quadrupole_coupling_size_MHz": 6.91, "highest_NQR_line_MHz": 2.04}, "O2": {"Vzz_1e21_V_per_m2": -13.3, "asymmetry": 0.59, "isotope": "17O", "quadrupole_coupling_size_MHz": 8.23, "highest_NQR_line_MHz": 2.33}, "O3": {"Vzz_1e21_V_per_m2": 11.1, "asymmetry": 0.26, "isotope": "17O", "quadrupole_coupling_size_MHz": 6.86, "highest_NQR_line_MHz": 2.03}, "O4": {"Vzz_1e21_V_per_m2": -13.9, "asymmetry": 0.81, "isotope": "17O", "quadrupole_coupling_size_MHz": 8.58, "highest_NQR_line_MHz": 2.34}, "N": {"Vzz_1e21_V_per_m2": -8.34, "asymmetry": 0.05, "Vzz_axis": "at 87° to its shortest bond (to C)", "isotope": "14N", "quadrupole_coupling_size_MHz": 4.12, "highest_NQR_line_MHz": 3.15}, "S": {"Vzz_1e21_V_per_m2": 12.3, "asymmetry": 0.22, "isotope": "33S", "quadrupole_coupling_size_MHz": 20.7, "highest_NQR_line_MHz": 10.4}, "F": {"Vzz_1e21_V_per_m2": 22.6, "asymmetry": 0.09}}}, "structure": {"cell": {"a": 6.917, "b": 7.479, "c": 9.624, "alpha": 80.61, "beta": 81.14, "gamma": 78.35}, "sites": [["C", "2i", 0.0313, 0.357, 0.3031], ["C", "2i", 0.0505, 0.6147, 0.1129], ["C", "2i", 0.0532, 0.2218, 0.9711], ["C", "2i", 0.2499, 0.167, 0.9543], ["C", "2i", 0.2631, 0.4015, 0.7342], ["C", "2i", 0.3039, 0.2547, 0.6318], ["C", "2i", 0.3803, 0.2631, 0.8424], ["C", "2i", 0.4663, 0.1414, 0.7213], ["H", "2i", 0.0411, 0.8485, 0.9466], ["H", "2i", 0.0541, 0.3871, 0.4061], ["H", "2i", 0.0685, 0.7422, 0.6806], ["H", "2i", 0.1726, 0.2984, 0.2475], ["H", "2i", 0.1814, 0.1797, 0.6432], ["H", "2i", 0.3189, 0.0501, 1.0236], ["H", "2i", 0.3497, 0.2987, 0.5201], ["H", "2i", 0.3394, 0.5164, 0.6922], ["H", "2i", 0.3577, 0.674, 0.9188], ["H", "2i", 0.4736, -0.0077, 0.7484], ["H", "2i", 0.4287, 0.3745, 0.1495], ["H", "2i", 0.4901, 0.3135, 0.8891], ["O", "2i", 0.1485, 0.9208, 0.259], ["O", "2i", 0.2331, 0.5617, 0.0808], ["O", "2i", 0.2883, 0.636, 0.408], ["O", "2i", 0.4501, 0.716, 0.8384], ["N", "2i", 0.058, 0.4767, 0.7817], ["S", "2i", 0.2924, 0.8233, 0.3491], ["F", "2i", 0.2605, 0.9345, 0.481]], "relaxed_in": "r²SCAN+rVV10", "starting_structure": "a measured one from the Crystallography Open Database"}, "ground_state": {"method": "r²SCAN+rVV10", "program": "dft", "energy_above_hull_meV_per_atom": 254, "magnetic_order": "none"}, "notes_on_the_results": {"notes": ["By Löwdin's projections, N's p orbital along the axis of Vzz holds 1.56 electrons, and the two across it 1.18 each on average. These counts move charge from anions to cations, so they compare only between sites with like neighbours, and to about 0.03 electron. In our tests such counts followed large changes of a gradient, but not always those of about 10%.", "Where the asymmetry is near 1, Vzz's sign and axis say little.", "The remaining notes are on the crystal's structure and ground state.", "Its volume ends 11% smaller and its cell's c ends 7% shorter than in the measured structure from which it began. The calculation leaves out thermal and zero-point expansion."]}, "run_times": {"this_property": ["r²SCAN+rVV10 single point with electric field gradients (54 atoms, 90 k-points): 15 s on 16 vCPUs (AMD EPYC).", "r²SCAN+rVV10 single point (54 atoms, 90 k-points): 32 s on 16 vCPUs (AMD EPYC).", "Together these used 13 vCPU-minutes."]}}